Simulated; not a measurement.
{"material": "CuZn(110) on Si-ended CoSi(111) (FeSi structure)", "family": "metal films on silicides and a germanide", "design": {"metal": "CuZn(110)", "substrate": "CoSi(111):Si"}, "interface": "CuZn(110) on Si-ended CoSi(111) (FeSi structure)", "metal_structure": "caesium chloride", "model": "A clean film on a clean face, at 0 K. It is strained to a common cell with at least six of its atoms to a layer, and never to a smaller one or a multiple of that, even where the two lattices match, so it usually meets the face at many different sites. The work of adhesion is the work to part them, or twice the metal's surface energy if that is less. The contact angle follows from it by the Young–Dupré equation.", "method": "r²SCAN+rVV10 with PAW at 450 eV, in the DFT code. The learned potential PET-MAD searched for the face's reconstruction and the film's placing, and DFT relaxed the lowest that it found, with the ceramic's lower half held and the film's outer layers rigid. There is no dipole correction. Each material's crystal and surface energy, and an insulator's band edges, were calculated once beforehand, and aren't among this design's timed runs.", "check_against_measurements": {"summary": "No measurement of wetting was found for these crystals, so the values are unchecked. On insulating oxides and halides, the same method's changes were 0.73 J/m² off, against 0.84 for predicting none.", "properties": {}}, "warnings": ["This face's ending names its highest atoms, or an ionic crystal's highest cation, which needn't make up its whole outer plane.", "The film is perfectly ordered, and none of its elements is let gather at a face. Its contact angle is only formal."], "caution": "Some of these results are doubtful; see the notes after them.", "work_of_adhesion_J_per_m2": 3.13, "work_to_part_J_per_m2": 3.13, "work_to_part_before_sides_relax_J_per_m2": 3.84, "work_to_part_by_PET_MAD_J_per_m2": 2.62, "contact_angle_degrees": 20, "metal_surface_energy_J_per_m2": 1.61, "ceramic_surface_energy_mean_of_both_faces_J_per_m2": 2.83, "first_layer_above_highest_ceramic_atom_angstrom": 1.24, "first_layer_to_nearest_ceramic_atom": {"Cu–Co": {"least_angstrom": 2.4, "mean_angstrom": 2.59}, "Cu–Si": {"least_angstrom": 2.31, "mean_angstrom": 2.4}, "Zn–Co": {"least_angstrom": 2.36, "mean_angstrom": 2.5}, "Zn–Si": {"least_angstrom": 2.38, "mean_angstrom": 2.81}}, "in_the_top_angstrom_of_a_cell_of_the_bare_face": "1 Si and 3 Co", "area_angstrom2": 99.5, "film_principal_strains": [0.0646, -0.0221], "angle_as_laid_between_film_shortest_in_plane_bond_and_face_shortest_repeat_degrees": 7.6, "k_mesh": [4, 2, 1], "crystals": ["CoSi is indexed in P213, with a = 4.376 Å, as DFT relaxed it. It started from the Crystallography Open Database's entry 1010036, which PET-MAD relaxed first.", "CuZn is indexed in Pm-3m, with a = 2.906 Å, as DFT relaxed it. It started from the Crystallography Open Database's entry 9008814, which PET-MAD relaxed first."], "structure_relaxed_by_PET_MAD": {"cell_angstrom": [[6.188, 0.0, 0.0], [-3.094, 16.077, 0.0], [0.0, 0.0, 28.156]], "elements": ["Co", "Co", "Co", "Si", "Si", "Si", "Si", "Si", "Si", "Si", "Si", "Si", "Co", "Co", "Co", "Co", "Co", "Co", "Co", "Co", "Co", "Si", "Si", "Si", "Co", "Co", "Co", "Si", "Si", "Si", "Si", "Si", "Si", "Si", "Si", "Si", "Co", "Co", "Co", "Co", "Co", "Co", "Co", "Co", "Co", "Si", "Si", "Si", "Co", "Co", "Co", "Si", "Si", "Si", "Si", "Si", "Si", "Si", "Si", "Si", "Co", "Co", "Co", "Co", "Co", "Co", "Co", "Co", "Co", "Si", "Si", "Si", "Co", "Co", "Co", "Si", "Si", "Si", "Si", "Si", "Si", "Si", "Si", "Si", "Co", "Co", "Co", "Co", "Co", "Co", "Co", "Co", "Co", "Si", "Si", "Si", "Zn", "Zn", "Zn", "Zn", "Zn", "Zn", "Zn", "Zn", "Cu", "Cu", "Cu", "Cu", "Cu", "Cu", "Cu", "Cu", "Zn", "Zn", "Zn", "Zn", "Zn", "Zn", "Zn", "Zn", "Cu", "Cu", "Cu", "Cu", "Cu", "Cu", "Cu", "Cu", "Zn", "Zn", "Zn", "Zn", "Zn", "Zn", "Zn", "Zn", "Cu", "Cu", "Cu", "Cu", "Cu", "Cu", "Cu", "Cu", "Zn", "Zn", "Zn", "Zn", "Zn", "Zn", "Zn", "Zn", "Cu", "Cu", "Cu", "Cu", "Cu", "Cu", "Cu", "Cu"], "positions_angstrom": [[-0.001, 14.29, 5.5], [-0.001, 3.572, 5.5], [3.093, 8.931, 5.5], [3.705, 10.983, 5.999], [3.705, 0.265, 5.999], [0.61, 5.624, 5.999], [-2.084, 13.793, 5.998], [4.104, 3.075, 5.998], [1.01, 8.434, 5.998], [1.471, 12.734, 5.998], [1.471, 2.016, 5.998], [4.565, 7.375, 5.998], [-0.695, 12.11, 6.777], [5.493, 1.392, 6.777], [2.399, 6.751, 6.777], [2.234, 14.778, 6.777], [2.234, 4.06, 6.777], [-0.86, 9.419, 6.777], [-1.54, 15.982, 6.778], [4.648, 5.263, 6.778], [1.554, 10.622, 6.778], [-0.001, 14.29, 7.635], [-0.001, 3.572, 7.635], [3.093, 8.931, 7.635], [3.094, 12.504, 7.872], [3.094, 1.786, 7.872], [-0.001, 7.145, 7.872], [-2.514, 14.635, 8.521], [3.674, 3.917, 8.521], [0.58, 9.276, 8.521], [0.957, 11.942, 8.521], [0.957, 1.223, 8.521], [4.052, 6.582, 8.521], [-1.539, 10.935, 8.521], [4.649, 0.217, 8.521], [1.555, 5.576, 8.521], [-0.648, 15.706, 9.318], [-0.648, 4.988, 9.318], [2.446, 10.347, 9.318], [-0.902, 13.022, 9.318], [5.286, 2.304, 9.318], [2.192, 7.663, 9.318], [1.549, 14.144, 9.318], [1.549, 3.426, 9.318], [-1.545, 8.785, 9.318], [3.094, 12.505, 10.128], [3.094, 1.786, 10.128], [0.0, 7.146, 10.128], [0.0, 10.718, 10.363], [0.0, 0.0, 10.363], [3.094, 5.359, 10.363], [0.579, 12.833, 11.072], [0.581, 2.106, 11.068], [3.675, 7.471, 11.075], [0.974, 15.526, 11.074], [0.975, 4.81, 11.067], [4.073, 10.165, 11.082], [-1.556, 14.519, 11.076], [4.626, 3.802, 11.068], [1.542, 9.161, 11.079], [2.439, 13.915, 11.84], [2.431, 3.183, 11.832], [-0.658, 8.546, 11.84], [2.216, 11.239, 11.832], [2.205, 0.508, 11.835], [-0.893, 5.874, 11.85], [-1.552, 12.38, 11.838], [4.631, 1.657, 11.804], [1.551, 7.009, 11.849], [0.004, 10.725, 12.677], [-0.007, -0.014, 12.65], [3.1, 5.347, 12.702], [-0.004, 14.303, 12.847], [-0.005, 3.564, 12.816], [3.096, 8.942, 12.872], [3.71, 11.059, 13.651], [3.652, 0.325, 13.667], [0.629, 5.608, 13.613], [-2.123, 13.756, 13.675], [4.061, 3.011, 13.626], [1.0, 8.435, 13.629], [1.517, 12.757, 13.607], [1.529, 1.977, 13.633], [4.568, 7.346, 13.618], [-0.658, 12.188, 14.305], [5.498, 1.426, 14.226], [2.428, 6.803, 14.388], [2.204, 14.796, 14.372], [2.18, 3.995, 14.317], [-0.918, 9.422, 14.323], [-1.546, 15.939, 14.335], [4.675, 5.176, 14.399], [1.609, 10.637, 14.305], [0.002, 14.354, 15.122], [0.011, 3.428, 15.067], [3.113, 9.017, 15.182], [3.048, 16.808, 16.411], [2.697, 21.177, 16.735], [2.737, 25.178, 16.685], [2.975, 28.503, 16.673], [5.844, 16.714, 16.464], [5.952, 21.162, 16.405], [-1.319, 23.646, 16.728], [-0.666, 28.751, 16.078], [1.508, 14.844, 16.825], [1.002, 18.9, 16.114], [1.069, 23.243, 16.516], [1.069, 26.987, 16.25], [4.13, 14.484, 16.366], [4.666, 19.015, 16.708], [3.091, 23.155, 15.295], [4.776, 26.467, 16.713], [3.048, 14.961, 18.646], [2.781, 18.92, 18.439], [2.911, 22.979, 18.502], [2.868, 26.941, 18.609], [5.888, 14.86, 18.532], [6.17, 18.901, 18.568], [-0.187, 22.873, 18.713], [-0.123, 26.954, 18.645], [1.348, 16.807, 18.472], [1.328, 20.95, 18.705], [1.266, 24.895, 18.63], [1.26, 28.945, 18.45], [4.452, 17.078, 18.579], [4.454, 20.841, 18.6], [4.45, 24.986, 18.716], [4.526, 28.988, 18.583], [2.908, 16.908, 20.6], [2.908, 20.928, 20.6], [2.908, 24.947, 20.6], [2.908, 28.966, 20.6], [6.002, 16.908, 20.6], [6.002, 20.928, 20.6], [-0.186, 24.947, 20.6], [-0.186, 28.966, 20.6], [1.361, 14.899, 20.6], [1.361, 18.918, 20.6], [1.361, 22.937, 20.6], [1.361, 26.957, 20.6], [4.455, 14.899, 20.6], [4.455, 18.918, 20.6], [4.455, 22.937, 20.6], [4.455, 26.957, 20.6], [2.908, 14.899, 22.656], [2.908, 18.918, 22.656], [2.908, 22.937, 22.656], [2.908, 26.957, 22.656], [6.002, 14.899, 22.656], [6.002, 18.918, 22.656], [-0.186, 22.937, 22.656], [-0.186, 26.957, 22.656], [1.361, 16.908, 22.656], [1.361, 20.928, 22.656], [1.361, 24.947, 22.656], [1.361, 28.966, 22.656], [4.455, 16.908, 22.656], [4.455, 20.928, 22.656], [4.455, 24.947, 22.656], [4.455, 28.966, 22.656]]}, "structure_relaxed_by_DFT": {"cell_angstrom": [[6.188, 0.0, 0.0], [-3.094, 16.077, 0.0], [0.0, 0.0, 28.156]], "elements": ["Co", "Co", "Co", "Si", "Si", "Si", "Si", "Si", "Si", "Si", "Si", "Si", "Co", "Co", "Co", "Co", "Co", "Co", "Co", "Co", "Co", "Si", "Si", "Si", "Co", "Co", "Co", "Si", "Si", "Si", "Si", "Si", "Si", "Si", "Si", "Si", "Co", "Co", "Co", "Co", "Co", "Co", "Co", "Co", "Co", "Si", "Si", "Si", "Co", "Co", "Co", "Si", "Si", "Si", "Si", "Si", "Si", "Si", "Si", "Si", "Co", "Co", "Co", "Co", "Co", "Co", "Co", "Co", "Co", "Si", "Si", "Si", "Co", "Co", "Co", "Si", "Si", "Si", "Si", "Si", "Si", "Si", "Si", "Si", "Co", "Co", "Co", "Co", "Co", "Co", "Co", "Co", "Co", "Si", "Si", "Si", "Zn", "Zn", "Zn", "Zn", "Zn", "Zn", "Zn", "Zn", "Cu", "Cu", "Cu", "Cu", "Cu", "Cu", "Cu", "Cu", "Zn", "Zn", "Zn", "Zn", "Zn", "Zn", "Zn", "Zn", "Cu", "Cu", "Cu", "Cu", "Cu", "Cu", "Cu", "Cu", "Zn", "Zn", "Zn", "Zn", "Zn", "Zn", "Zn", "Zn", "Cu", "Cu", "Cu", "Cu", "Cu", "Cu", "Cu", "Cu", "Zn", "Zn", "Zn", "Zn", "Zn", "Zn", "Zn", "Zn", "Cu", "Cu", "Cu", "Cu", "Cu", "Cu", "Cu", "Cu"], "positions_angstrom": [[-0.001, 14.29, 5.5], [-0.001, 3.572, 5.5], [3.093, 8.931, 5.5], [3.705, 10.983, 5.999], [3.705, 0.265, 5.999], [0.61, 5.624, 5.999], [-2.084, 13.793, 5.998], [4.104, 3.075, 5.998], [1.01, 8.434, 5.998], [1.471, 12.734, 5.998], [1.471, 2.016, 5.998], [4.565, 7.375, 5.998], [-0.695, 12.11, 6.777], [5.493, 1.392, 6.777], [2.399, 6.751, 6.777], [2.234, 14.778, 6.777], [2.234, 4.06, 6.777], [-0.86, 9.419, 6.777], [-1.54, 15.982, 6.778], [4.648, 5.263, 6.778], [1.554, 10.622, 6.778], [-0.001, 14.29, 7.635], [-0.001, 3.572, 7.635], [3.093, 8.931, 7.635], [3.094, 12.504, 7.872], [3.094, 1.786, 7.872], [-0.001, 7.145, 7.872], [-2.514, 14.635, 8.521], [3.674, 3.917, 8.521], [0.58, 9.276, 8.521], [0.957, 11.942, 8.521], [0.957, 1.223, 8.521], [4.052, 6.582, 8.521], [-1.539, 10.935, 8.521], [4.649, 0.217, 8.521], [1.555, 5.576, 8.521], [-0.648, 15.706, 9.318], [-0.648, 4.988, 9.318], [2.446, 10.347, 9.318], [-0.902, 13.022, 9.318], [5.286, 2.304, 9.318], [2.192, 7.663, 9.318], [1.549, 14.144, 9.318], [1.549, 3.426, 9.318], [-1.545, 8.785, 9.318], [3.094, 12.505, 10.128], [3.094, 1.786, 10.128], [0.0, 7.146, 10.128], [0.0, 10.718, 10.363], [0.0, 0.0, 10.363], [3.094, 5.359, 10.363], [0.584, 12.828, 11.069], [0.584, 2.103, 11.067], [3.672, 7.47, 11.075], [0.972, 15.53, 11.068], [0.974, 4.818, 11.062], [4.071, 10.172, 11.079], [-1.564, 14.518, 11.07], [4.62, 3.804, 11.064], [1.532, 9.159, 11.076], [2.44, 13.919, 11.842], [2.437, 3.193, 11.834], [-0.659, 8.556, 11.848], [2.202, 11.24, 11.836], [2.198, 0.512, 11.84], [-0.904, 5.879, 11.856], [-1.551, 12.373, 11.836], [4.628, 1.652, 11.808], [1.548, 7.004, 11.856], [-0.009, 10.726, 12.674], [-0.007, -0.014, 12.648], [3.096, 5.353, 12.697], [-0.009, 14.301, 12.83], [-0.012, 3.564, 12.8], [3.083, 8.946, 12.863], [3.695, 11.05, 13.648], [3.657, 0.313, 13.651], [0.627, 5.601, 13.601], [-2.12, 13.769, 13.648], [4.062, 3.028, 13.619], [0.994, 8.446, 13.628], [1.503, 12.768, 13.614], [1.518, 1.99, 13.624], [4.548, 7.351, 13.613], [-0.687, 12.182, 14.313], [5.484, 1.425, 14.227], [2.418, 6.795, 14.399], [2.22, 14.798, 14.384], [2.189, 4.002, 14.333], [-0.933, 9.417, 14.335], [-1.549, 15.962, 14.343], [4.659, 5.188, 14.421], [1.585, 10.656, 14.308], [-0.013, 14.365, 15.101], [-0.002, 3.426, 15.048], [3.088, 9.036, 15.176], [3.01, 16.825, 16.403], [2.72, 21.167, 16.713], [2.794, 25.147, 16.667], [3.031, 28.529, 16.632], [5.872, 16.718, 16.427], [5.979, 21.153, 16.398], [-1.315, 23.596, 16.708], [-0.522, 28.753, 16.034], [1.509, 14.797, 16.794], [1.028, 18.912, 16.144], [1.072, 23.257, 16.451], [1.148, 26.939, 16.303], [4.146, 14.575, 16.385], [4.659, 19.018, 16.67], [3.091, 23.143, 15.277], [4.779, 26.526, 16.694], [3.031, 14.954, 18.619], [2.802, 18.899, 18.428], [2.898, 22.987, 18.462], [2.865, 26.936, 18.56], [5.897, 14.838, 18.502], [6.149, 18.882, 18.536], [-0.158, 22.855, 18.667], [-0.112, 26.958, 18.621], [1.33, 16.79, 18.432], [1.324, 20.91, 18.642], [1.238, 24.904, 18.559], [1.24, 28.942, 18.356], [4.456, 17.052, 18.521], [4.446, 20.869, 18.554], [4.472, 24.988, 18.656], [4.525, 28.949, 18.548], [2.912, 16.906, 20.531], [2.912, 20.925, 20.531], [2.912, 24.944, 20.531], [2.912, 28.964, 20.531], [6.006, 16.906, 20.531], [6.006, 20.925, 20.531], [-0.183, 24.944, 20.531], [-0.183, 28.964, 20.531], [1.364, 14.896, 20.531], [1.364, 18.915, 20.531], [1.364, 22.935, 20.531], [1.364, 26.954, 20.531], [4.458, 14.896, 20.531], [4.458, 18.915, 20.531], [4.458, 22.935, 20.531], [4.458, 26.954, 20.531], [2.912, 14.896, 22.586], [2.912, 18.915, 22.586], [2.912, 22.935, 22.586], [2.912, 26.954, 22.586], [6.006, 14.896, 22.586], [6.006, 18.915, 22.586], [-0.183, 22.935, 22.586], [-0.183, 26.954, 22.586], [1.364, 16.906, 22.586], [1.364, 20.925, 22.586], [1.364, 24.944, 22.586], [1.364, 28.964, 22.586], [4.458, 16.906, 22.586], [4.458, 20.925, 22.586], [4.458, 24.944, 22.586], [4.458, 28.964, 22.586]]}, "notes_on_the_results": {"warnings": ["The first layer's atoms have moved sideways against one another by 0.6 Å in rms, so that layer has turned or rearranged under the rest of the film, and the results are for that structure. In PET-MAD this placing takes 2.62 J/m² to part, against a median of 2.52 for all 16."]}, "run_times": ["search of a film's placings with PET-MAD (160 atoms): 167 s on 16 vCPUs (AMD EPYC).", "r²SCAN+rVV10 relaxation of a slab, 6 runs (64 to 160 atoms): 59 to 1,085 s each on 16 vCPUs (AMD EPYC, Intel Xeon)."]}